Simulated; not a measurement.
{"material": "amorphous SiO₂/largely crystalline HfO₂ with an oxide layer of 50% Al and 50% In", "family": "dipole layers between amorphous silica and largely crystalline hafnia", "design": {"dopant": "Al", "codopant": "In", "share": 50}, "added_cations_1e14_per_cm2": {"Al": 3.63, "In": 3.63}, "method": "Learned potentials made this structure. NEP89 quenched the two films, and PET-MAD relaxed them, and then, with every mass set to 25 u, melted the middle of the stack at 5000 K, held it at 3200 K for 4.5 ps, cooled it to 1400 K in 9 ps and then to 100 K, and relaxed it. r²SCAN at 500 eV (PAW, Γ point, dipole correction) then relaxed it for up to 12 steps, towards 0.12 eV/Å. Atoms tagged 0 stayed where the potentials put them, and those tagged 2 moved as one body. The undoped stacks' and crystalline oxides' values were calculated beforehand in the DFT code, with the same PAW files. A threshold shift is the vacuum step of a blank, which is the same stack with a layer of HfO₂, less this stack's.", "check_against_measurements": "This method missed its check: for six elements, differences between mean shifts were 0.32 V off, where 0.25 was allowed and predicting no change gives 0.44. That supports a large change's direction, and not its size. The other quantities are unchecked. Measured with Al alone, in other stacks: +40 mV for each 10¹⁴/cm² (Suarez-Segovia et al., IEEE Electron Device Letters), and +0.12 V for 0.56 nm of its oxide (Zheng et al., IEEE Transactions on Electron Devices, 2022). No measured shift was compared for In.", "limits": "There is no silicon channel, gate metal or fixed charge, and the layer was put at the interface by hand. The potentials have no explicit long-range electrostatics. PET-MAD's energies favour large dipoles more than r²SCAN's do, so it probably exaggerates differences between layers. The slab's free faces can set its gap. The melt's height is fixed by an assumed volume for each oxide, which the added thickness mostly repeats.", "note": "This is one small glass. Its step scatters from glass to glass by 0.6 to 1.2 V, depending on the layer, so only the mean of many is a prediction. A state's shares are as the DFT code divides it among the atoms, and another division would give other shares.", "zero_of_the_shifts": "The blank only adds HfO₂ to HfO₂, which should shift nothing, yet its vacuum step lies 0.26 ± 0.05 V from that of the stack with no layer, for an unknown cause. So the zero of these shifts is unsure by about that much, and those from the blank were mostly more negative than the measured ones.", "threshold_shift_of_all_cells_V": {"mean": 0.037, "standard_error": 0.075, "cells": 128, "mean_from_the_stack_with_no_layer": 0.302}, "r2SCAN": {"vacuum_step_hafnia_less_silica_eV": -1.875, "slab_gap_eV": 3.311, "highest_filled_state_shares": {"O": 0.95, "Si": 0.0, "Hf": 0.03, "Al": 0.02, "In": 0.0}, "lowest_empty_state_shares": {"O": 0.56, "Si": 0.03, "Hf": 0.13, "Al": 0.02, "In": 0.27}, "threshold_shift_V": 0.195, "largest_force_left_eV_per_angstrom": 0.078, "dopants": {"Al": {"effective_coordination_number": 4.1, "oxygen_bond_angstrom": 1.777, "share_of_its_oxygens_on_Si": 0.21, "share_of_its_oxygens_on_Hf": 0.64}, "In": {"effective_coordination_number": 4.47, "oxygen_bond_angstrom": 2.09, "share_of_its_oxygens_on_Si": 0.62, "share_of_its_oxygens_on_Hf": 0.25}}, "Si_O_Si_bridges": 41, "oxygens_on_one_Si": 14, "O_O_bonds": 0}, "structure_from_the_learned_potentials": {"cell_angstrom": [10.5, 10.5, 29.0], "elements": "O O Si O O Si O Si Si O O O Si O O O O O O O O O O Si O O O O O Si Si O Si Si O O O O Si O O O O Si Si O Si Si Si O O Si Si O Si O O O Si O O O Si O Si O O Si O O O Si O O Hf O O O Hf O Hf O O O O O O Hf O O Hf O O O O O Hf O Hf O Hf O Hf O Hf Hf O Hf Hf Hf O Hf O O Hf O O Hf O Hf O Hf O O O O O O O O Hf Hf O Hf O O O O Hf O Hf O O O O O O O O O Al O Al In O In In O O In Al O O Al", "tags": "10111001000001111011110001100110010111100010001010000010110100100001101012122121121112211211112112221122221222212121212211221221111211122221121211111111111111111111", "positions_angstrom": [[6.488, 6.911, 11.187], [4.267, 9.809, 8.86], [2.033, 1.457, 11.73], [10.252, 10.209, 13.82], [9.875, 3.414, 13.731], [1.011, 0.326, 6.813], [6.202, 9.382, 6.94], [6.929, 0.082, 12.091], [4.406, 6.244, 7.281], [1.91, 1.123, 5.711], [3.037, 5.492, 7.672], [6.726, 3.792, 5.252], [10.164, 8.204, 6.7], [1.139, 6.477, 9.983], [7.748, 0.531, 13.426], [3.222, 5.521, 11.233], [8.743, 3.421, 11.441], [7.624, 4.59, 7.67], [2.313, 8.991, 10.317], [5.683, 8.144, 14.116], [2.084, 10.411, 12.454], [2.669, 1.086, 10.275], [8.337, 10.475, 7.93], [10.288, 6.881, 9.241], [7.386, 8.302, 8.978], [1.911, 4.01, 9.43], [7.641, 9.275, 11.417], [5.408, 3.419, 7.533], [9.9, 5.67, 8.235], [2.23, 8.819, 11.901], [4.656, 9.247, 13.605], [10.489, 1.35, 7.518], [3.357, 1.663, 6.238], [1.805, 5.137, 10.625], [8.288, 2.269, 6.598], [0.482, 1.944, 11.701], [0.72, 4.54, 11.704], [2.818, 2.401, 12.759], [7.611, 7.862, 10.527], [9.252, 4.658, 5.748], [2.946, 2.609, 7.519], [0.332, 9.541, 6.087], [3.723, 9.839, 14.784], [2.288, 4.052, 7.847], [7.985, 3.82, 6.28], [8.599, 2.178, 9.234], [7.706, 2.668, 10.472], [4.647, 9.438, 7.319], [2.785, 10.222, 9.375], [0.233, 6.815, 6.065], [1.908, 10.267, 8.037], [6.268, 4.406, 8.523], [8.918, 1.454, 7.836], [4.84, 5.424, 5.916], [10.211, 3.346, 12.168], [10.433, 8.205, 8.314], [2.976, 8.712, 17.312], [6.564, 3.739, 9.965], [7.622, 9.087, 7.593], [9.112, 7.163, 10.4], [4.16, 0.255, 6.466], [5.475, 5.844, 8.49], [8.774, 10.4, 14.478], [4.175, 7.852, 7.072], [10.364, 5.351, 6.703], [8.543, 8.26, 6.54], [1.026, 4.237, 6.846], [1.421, 8.333, 17.008], [1.058, 7.917, 12.419], [4.233, 2.712, 5.322], [6.949, 1.388, 11.127], [5.255, 3.833, 5.937], [5.247, 4.076, 20.133], [6.767, 0.744, 23.688], [6.668, 2.722, 19.657], [6.77, 4.243, 23.698], [1.516, 0.742, 23.689], [5.625, 2.937, 17.976], [2.811, 9.484, 23.319], [2.512, 1.614, 15.58], [4.448, 4.609, 18.19], [9.537, 2.492, 21.929], [6.527, 8.106, 16.925], [8.375, 8.81, 14.768], [6.802, 3.653, 15.385], [9.208, 7.744, 23.741], [6.815, 5.99, 21.736], [3.024, 3.43, 14.533], [5.957, 0.849, 20.131], [6.812, 9.494, 21.731], [1.635, 5.965, 19.547], [0.189, 0.679, 20.018], [3.463, 6.42, 19.048], [5.736, 7.785, 19.982], [6.816, 2.5, 21.734], [5.064, 9.667, 18.291], [9.461, 4.118, 18.572], [1.564, 5.988, 21.736], [2.814, 2.488, 23.322], [6.768, 7.745, 23.69], [6.659, 9.565, 19.556], [7.978, 4.25, 19.983], [8.063, 9.49, 23.315], [4.284, 9.486, 21.929], [0.15, 0.742, 22.215], [8.064, 2.49, 23.319], [8.395, 10.311, 18.71], [8.064, 5.99, 23.321], [2.812, 5.985, 23.324], [0.149, 7.74, 22.215], [3.957, 7.738, 23.746], [3.885, 0.192, 16.977], [3.962, 4.236, 23.748], [9.979, 6.258, 14.835], [5.398, 7.738, 22.218], [0.56, 7.632, 20.073], [4.286, 5.988, 21.936], [9.487, 1.06, 17.639], [1.515, 7.737, 23.691], [0.152, 4.241, 22.219], [9.154, 6.044, 18.631], [9.992, 9.262, 19.629], [9.208, 0.738, 23.74], [9.535, 9.492, 21.923], [6.112, 5.838, 18.43], [3.956, 0.732, 23.742], [1.566, 2.498, 21.735], [1.176, 8.653, 15.437], [5.501, 0.893, 16.17], [0.36, 2.452, 18.045], [4.893, 7.585, 17.934], [5.403, 4.24, 22.222], [4.559, 4.947, 13.786], [1.727, 2.288, 19.465], [0.397, 4.279, 20.039], [4.288, 2.49, 21.935], [1.562, 9.489, 21.732], [9.211, 4.239, 23.742], [5.397, 0.738, 22.216], [2.974, 1.197, 18.474], [7.507, 6.288, 19.734], [1.519, 4.24, 23.697], [4.577, 6.014, 16.564], [9.536, 5.991, 21.932], [7.05, 6.08, 14.918], [3.683, 8.328, 12.552], [4.397, 3.602, 15.998], [8.297, 8.192, 19.942], [0.363, 9.367, 17.786], [8.934, 0.805, 15.799], [5.837, 2.545, 16.285], [1.145, 6.717, 17.344], [5.545, 5.102, 15.27], [8.593, 4.574, 14.857], [2.582, 4.063, 18.872], [4.818, 6.291, 12.209], [10.275, 8.006, 13.949], [8.214, 2.446, 18.189], [1.825, 4.694, 15.242], [1.695, 0.08, 14.555], [6.962, 7.8, 15.285], [5.398, 10.298, 12.592], [9.815, 4.419, 16.608], [0.554, 5.539, 16.028]]}, "structure_after_r2SCAN": {"cell_angstrom": [10.5, 10.5, 29.0], "elements": "O O Si O O Si O Si Si O O O Si O O O O O O O O O O Si O O O O O Si Si O Si Si O O O O Si O O O O Si Si O Si Si Si O O Si Si O Si O O O Si O O O Si O Si O O Si O O O Si O O Hf O O O Hf O Hf O O O O O O Hf O O Hf O O O O O Hf O Hf O Hf O Hf O Hf Hf O Hf Hf Hf O Hf O O Hf O O Hf O Hf O Hf O O O O O O O O Hf Hf O Hf O O O O Hf O Hf O O O O O O O O O Al O Al In O In In O O In Al O O Al", "tags": "10111001000001111011110001100110010111100010001010000010110100100001101012122121121112211211112112221122221222212121212211221221111211122221121211111111111111111111", "positions_angstrom": [[6.569, 6.908, 11.175], [4.267, 9.809, 8.86], [2.168, 1.417, 11.7], [10.564, 10.096, 13.787], [10.112, 3.25, 13.692], [1.011, 0.326, 6.813], [6.202, 9.382, 6.94], [7.123, 0.097, 12.09], [4.406, 6.244, 7.281], [1.91, 1.123, 5.711], [3.037, 5.492, 7.672], [6.726, 3.792, 5.252], [10.164, 8.204, 6.7], [1.158, 6.468, 9.956], [8.049, 0.502, 13.368], [3.285, 5.534, 11.203], [8.86, 3.412, 11.439], [7.624, 4.59, 7.67], [2.346, 8.974, 10.278], [5.899, 7.983, 13.998], [2.303, 10.373, 12.423], [2.763, 1.082, 10.232], [8.337, 10.475, 7.93], [10.288, 6.881, 9.241], [7.386, 8.302, 8.978], [1.946, 4.004, 9.431], [7.76, 9.292, 11.367], [5.408, 3.419, 7.533], [9.9, 5.67, 8.235], [2.419, 8.784, 11.854], [4.899, 9.134, 13.533], [10.489, 1.35, 7.518], [3.357, 1.663, 6.238], [1.857, 5.151, 10.606], [8.288, 2.269, 6.598], [0.62, 1.892, 11.633], [0.802, 4.526, 11.691], [2.978, 2.363, 12.703], [7.666, 7.872, 10.513], [9.252, 4.658, 5.748], [2.946, 2.609, 7.519], [0.332, 9.541, 6.087], [4.012, 9.703, 14.752], [2.288, 4.052, 7.847], [7.985, 3.82, 6.28], [8.599, 2.178, 9.234], [7.768, 2.704, 10.49], [4.647, 9.438, 7.319], [2.798, 10.218, 9.355], [0.233, 6.815, 6.065], [1.908, 10.267, 8.037], [6.268, 4.406, 8.523], [8.918, 1.454, 7.836], [4.84, 5.424, 5.916], [10.354, 3.278, 12.118], [10.433, 8.205, 8.314], [3.468, 8.492, 17.198], [6.61, 3.765, 9.977], [7.622, 9.087, 7.593], [9.151, 7.16, 10.406], [4.16, 0.255, 6.466], [5.475, 5.844, 8.49], [9.064, 10.289, 14.376], [4.175, 7.852, 7.072], [10.364, 5.351, 6.703], [8.543, 8.26, 6.54], [1.026, 4.237, 6.846], [1.911, 8.142, 16.891], [1.312, 7.82, 12.39], [4.233, 2.712, 5.322], [7.032, 1.432, 11.181], [5.255, 3.833, 5.937], [5.844, 3.878, 20.009], [7.42, 0.527, 23.569], [7.225, 2.498, 19.521], [7.423, 4.027, 23.579], [2.169, 0.525, 23.569], [6.186, 2.723, 17.834], [3.464, 9.267, 23.2], [2.872, 1.496, 15.526], [4.997, 4.39, 18.066], [10.19, 2.275, 21.81], [6.982, 7.92, 16.746], [8.632, 8.688, 14.545], [7.171, 3.51, 15.248], [9.862, 7.527, 23.621], [7.468, 5.773, 21.617], [3.368, 3.284, 14.484], [6.539, 0.63, 20.016], [7.465, 9.277, 21.612], [2.194, 5.752, 19.428], [0.803, 0.47, 19.922], [4.012, 6.206, 18.949], [6.322, 7.567, 19.86], [7.469, 2.283, 21.615], [5.587, 9.464, 18.184], [10.02, 3.879, 18.486], [2.217, 5.771, 21.617], [3.467, 2.271, 23.203], [7.421, 7.528, 23.57], [7.221, 9.352, 19.423], [8.534, 4.037, 19.861], [8.716, 9.273, 23.196], [4.937, 9.269, 21.81], [0.803, 0.525, 22.096], [8.717, 2.273, 23.2], [8.963, 10.125, 18.655], [8.717, 5.774, 23.202], [3.466, 5.769, 23.205], [0.802, 7.524, 22.096], [4.61, 7.521, 23.627], [4.38, -0.044, 16.876], [4.615, 4.019, 23.629], [10.302, 6.155, 14.862], [6.051, 7.521, 22.099], [1.157, 7.442, 19.964], [4.939, 5.771, 21.816], [10.02, 0.833, 17.52], [2.168, 7.521, 23.572], [0.806, 4.024, 22.1], [9.765, 5.819, 18.563], [10.554, 9.05, 19.543], [9.861, 0.521, 23.62], [10.188, 9.275, 21.804], [6.676, 5.643, 18.273], [4.609, 0.516, 23.623], [2.219, 2.281, 21.616], [1.583, 8.484, 15.341], [5.936, 0.698, 15.992], [0.898, 2.226, 17.927], [5.41, 7.375, 17.828], [6.056, 4.023, 22.103], [4.859, 4.766, 13.681], [2.274, 2.08, 19.343], [0.992, 4.046, 19.932], [4.942, 2.274, 21.816], [2.215, 9.272, 21.613], [9.865, 4.022, 23.623], [6.051, 0.521, 22.097], [3.521, 0.999, 18.353], [8.071, 6.063, 19.593], [2.172, 4.024, 23.578], [5.052, 5.821, 16.461], [10.189, 5.774, 21.813], [7.378, 5.934, 14.691], [3.904, 8.31, 12.442], [4.796, 3.406, 15.928], [8.863, 7.968, 19.796], [0.888, 9.201, 17.684], [9.247, 0.584, 15.763], [6.253, 2.353, 16.13], [1.632, 6.54, 17.246], [5.918, 4.921, 15.117], [8.948, 4.477, 14.818], [3.146, 3.852, 18.748], [4.939, 6.193, 12.154], [10.572, 7.885, 13.932], [8.776, 2.212, 18.12], [2.203, 4.585, 15.151], [1.996, -0.026, 14.54], [7.261, 7.64, 15.073], [5.627, 10.284, 12.649], [10.248, 4.207, 16.517], [0.935, 5.398, 15.963]]}, "run_times": ["melt and quench of 2 cells with the learned potential PET-MAD, 64 runs (164 atoms): 1,983 to 5,738 s each on 4 vCPUs (AMD EPYC, Intel Xeon).", "r²SCAN relaxation, 128 runs (164 atoms): 97 to 1,461 s each on 16 vCPUs (AMD EPYC, Intel Xeon).", "HSE06 single point, 4 runs (164 atoms): 412 to 609 s each on 16 vCPUs (AMD EPYC)."]}